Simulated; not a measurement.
{"formula": "Mg5Pt6Ge", "space_group": "Cmmm", "property": "electric field gradients and quadrupole couplings", "method": {"name": "r²SCAN", "program": "dft", "known_error": "These runs use's own PAW data, which differ from the ground state's."}, "notes": ["The gradients are for atoms at rest. Vzz is the tensor's principal value of largest size. A coupling is the size of eQVzz/h, for the isotope's tabulated quadrupole moment Q (Stone, IAEA, INDC(NDS)-0833, 2021). A site's number counts its element's sites in the structure's order.", "Spin–orbit coupling is left out, which can move the gradients at and beside Pt. In our tests it moved some heavy elements' by next to nothing, and Bi's in Bi₂Se₃ by over half."], "caution": "Some of these results are doubtful; see the notes after them.", "values": {"sites": {"Mg1": {"Vzz_1e21_V_per_m2": -0.45, "asymmetry": 0.31, "isotope": "25Mg", "quadrupole_coupling_size_MHz": 2.15, "highest_NQR_line_MHz": 0.635}, "Mg2": {"Vzz_1e21_V_per_m2": -0.72, "asymmetry": 0.12, "isotope": "25Mg", "quadrupole_coupling_size_MHz": 3.45, "highest_NQR_line_MHz": 1.03}, "Mg3": {"Vzz_1e21_V_per_m2": -0.96, "asymmetry": 0.0, "isotope": "25Mg", "quadrupole_coupling_size_MHz": 4.6, "highest_NQR_line_MHz": 1.38}, "Pt1": {"Vzz_1e21_V_per_m2": 17.1, "asymmetry": 0.42, "Vzz_axis": "along c"}, "Pt2": {"Vzz_1e21_V_per_m2": 16.6, "asymmetry": 0.22, "Vzz_axis": "along c"}, "Ge": {"Vzz_1e21_V_per_m2": 0.99, "asymmetry": 0.47, "isotope": "73Ge", "quadrupole_coupling_size_MHz": 4.71, "highest_NQR_line_MHz": 0.771}}}, "structure": {"cell": {"a": 4.135, "b": 12.404, "c": 7.183}, "sites": [["Mg", "2a", 0, 0, 0], ["Mg", "4i", 0, 0.3331, 0], ["Mg", "4j", 0, 0.3322, 0.5], ["Pt", "4l", 0, 0.5, 0.2615], ["Pt", "8n", 0, 0.1649, 0.2559], ["Ge", "2d", 0, 0, 0.5]], "relaxed_in": "r²SCAN", "starting_structure": "a calculated one from the Alexandria database"}, "ground_state": {"method": "r²SCAN", "program": "dft", "energy_above_hull_meV_per_atom": 24, "magnetic_order": "none"}, "notes_on_the_results": {"notes": ["By Löwdin's projections in the DFT code, Pt1's d orbitals hold 9.26 electrons, and dxy + dx²−y² − (dxz + dyz)/2 − dz² is −0.07, with z along the axis of Vzz; Pt2's d orbitals hold 9.32 electrons, and dxy + dx²−y² − (dxz + dyz)/2 − dz² is −0.08, with z along the axis of Vzz. These counts move charge from anions to cations, so they compare only between sites with like neighbours, and to about 0.03 electron. A positive imbalance makes Vzz more positive, but uneven p orbitals, which aren't counted, often outweigh it.", "The gradient at Pt1 and Pt2 is what is left of large parts that cancel.", "At Mg1, Mg2, Mg3 and Ge, a coarser mesh of k-points may change the gradient by up to a quarter, or by 0.04 × 10²¹ V/m² where it is small.", "We haven't compared a gradient at Pt1 and Pt2 with measurement, so the known error doesn't cover it."]}, "run_times": {"this_property": ["r²SCAN single point with electric field gradients (12 atoms, 1,050 k-points): 2.2 min on 4 vCPUs (Intel Xeon).", "r²SCAN single point with electric field gradients on a coarser k-mesh as a check (12 atoms, 480 k-points): 90 s on 4 vCPUs (Intel Xeon).", "r²SCAN single point (12 atoms, 480 k-points): 50 s on 4 vCPUs (AMD EPYC).", "Together these used 18 vCPU-minutes."]}}